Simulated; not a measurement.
{"formula": "Pd2SnSi", "space_group": "P2_1/m", "property": "band gap", "method": {"name": "HSE06, without phonons or spin–orbit coupling", "program": "dft", "known_error": "In our tests HSE06 closed several narrow gaps, of up to 0.3 eV, and an optical one of 0.75 eV. A zero can also be false where the real crystal has a lower symmetry."}, "notes": ["The remaining notes are on the crystal's structure and ground state.", "r²SCAN puts grey tin, the reference for Sn, about 0.1 eV per atom too far below white tin, the metal (against the real difference in Mehl et al., arXiv:2010.07168). So a metal's formation energy can be about 0.1 eV too high for each Sn atom, as our fit to measured intermetallics also finds, with a wide scatter. That changes its energy above the hull only where elemental Sn is a competing phase."], "values": {"band_gap_eV": 0.0, "band_gap_with_spin_orbit_eV": null}, "structure": {"cell": {"a": 5.802, "b": 3.678, "c": 6.506, "beta": 90.04}, "sites": [["Pd", "2e", 0.0078, 0.25, 0.2401], ["Pd", "2e", 0.4884, 0.25, 0.3284], ["Sn", "2e", 0.2981, 0.25, 0.9166], ["Si", "2e", 0.8015, 0.25, 0.5748]], "relaxed_in": "r²SCAN", "starting_structure": "a calculated one from the Open Quantum Materials Database"}, "ground_state": {"method": "r²SCAN", "program": "dft", "energy_above_hull_meV_per_atom": 33, "band_gap_eV": 0.0, "band_gap_with_spin_orbit_eV": 0.0, "magnetic_order": "none"}, "notes_on_the_results": {"notes": ["HSE06 with spin–orbit coupling wasn't run, since so plain a metal would have no gap with it either."]}, "run_times": {"this_property": ["HSE06 single point with band energies (8 atoms, 96 k-points, bands at 10 k-points): 21 s on 16 vCPUs (AMD EPYC)."]}}